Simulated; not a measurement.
{"fragment": "SiF", "formula": "SiF", "face": "Ir(100)", "about": "Part of a network of reactions for the thermal atomic layer deposition of Ir on itself. The slab was cut from the crystal at rev-vdW-DF2's lattice (a = 3.859 Å), and is 7.7 Å thick, with its lowest 60% of atoms held. In rev-vdW-DF2 its surface energy is 22% above that of the lowest face that was tried, (111). In rev-vdW-DF2's tests of this slab with Cl, CO and an adatom, a finer k-mesh than the energies' moved an energy of adsorption by up to 0.009 eV (0.5%), a wider cell (where the site was the same) by 0.02 eV (0.9%), and more held layers by 0.06 eV (3.3%), where the percentages are of those energies' mean size. This face is as it was cut. A real clean Ir(100) takes on a denser, nearly hexagonal top layer, which many adsorbates undo, and which wasn't calculated.", "method": "Plane-wave PAW DFT. rev-vdW-DF2 made the structures and vibrations, from starts that learned potentials proposed, and r²SCAN+rVV10, optB88-vdW and RPBE are single points on those structures. optB88-vdW is close kin to rev-vdW-DF2, so their agreement shows little, and RPBE has no dispersion, so it binds large fragments too weakly. A star marks what is adsorbed. Each fragment is alone in its cell on a clean face, where a film that grows is crowded and rough. Energies are electronic, with no zero-point energy unless they say so. The slab is Ir80, with its lowest 48 atoms held, in a cell of 1.19 nm² by 25 Å, with a dipole correction. Its k-mesh is 2×2 shifted for structures and 3×3 shifted for energies, which are extrapolated from a Gaussian smearing of 0.2 eV. Each energy had a search for lower electronic states. rev-vdW-DF2's also tested for a magnet, and the other methods have spin only where it found one. Free molecules and solids were relaxed in rev-vdW-DF2 too, in cells and meshes of their own, and each method has one cutoff for them and the slab. Atoms count as bonded within 1.22 times the sum of their covalent radii plus 0.1 Å, and hollows of different stacking aren't told apart. Wavenumbers are with the slab held still, so by the reduced mass the stretch of a bond to one of its atoms is too low, by up to about half where that atom is much the lighter.", "search": "The learned potential PET-MAD relaxed 40 starts, which were made by docking it at random sites. It then tried 16 changes to the lowest. Another learned potential relaxed 48 more starts. DFT relaxed 2 of the proposed structures.", "known_errors": ["Against 9 binding energies of H, O and small molecules on Ru, Rh and Ir, derived from measurements, the mean absolute error was 0.33 eV (29% of the mean size) in rev-vdW-DF2, 0.49 (43%) in r²SCAN+rVV10, 0.33 (29%) in optB88-vdW and 0.29 (25%) in RPBE. In rev-vdW-DF2, all of them were too strong. RPBE's error is mostly that of NH₃ and two alkanes, which it binds too weakly or not at all. In rev-vdW-DF2, 7 differences between them of over 0.2 eV (0.61 on average) were 25% off, and 100% had the right sign. So rev-vdW-DF2 missed our pass mark (0.2 eV and 25%, with differences under 50% off and 85% right in sign). Trends between faces are barely tested. No measured case had a halogen, a precursor or a large ligand, or was on Mo or a compound.", "A random 75 early fragments were searched again, about three times as hard and from another seed. In rev-vdW-DF2 that found a state over 0.1 eV lower (3% of a mean formation energy) in 6 of them, by at most 0.8 eV. The larger ones among them had had about 50 to 65 starts on PET-MAD, where later ones have 112."], "formation_energy_eV": {"reaction": "HF(g) + SiH4(g) → SiF* + 2.5 H2(g)", "rev-vdW-DF2": -4.16, "r²SCAN+rVV10": -4.55, "optB88-vdW": -4.06, "RPBE": -3.66, "range": "0.89 eV, 22% of their mean size (0.49 eV without RPBE)", "signs": "agree"}, "in_rev-vdW-DF2": {"bonded": "Si to 4 Ir", "bonds_to_the_slab_Å": {"Si2–Ir(s)": [2.43, 2.43, 2.43, 2.43]}, "own_bonds_Å": {"F1–Si2": 1.6}, "bader_charge_e": 0.77, "bader_charges_e": {"F1": -0.85, "Si2": 1.61}, "work_function_eV": {"clean": 5.81, "with_it": 5.98}, "d_band_centre_of_the_bonded_atoms_when_clean_eV": -2.02, "largest_move_of_a_slab_atom_Å": 0.05, "wavenumbers_cm-1": "120 120 264 264 268 879", "structure_Å": "F1 0.00 0.00 3.09; Si2 0.00 0.00 1.49; Ir(s) -1.38 -1.38 0.04; Ir(s) -1.38 1.38 0.04; Ir(s) 1.38 -1.38 0.04; Ir(s) 1.38 1.38 0.04"}, "run_times": ["a search for a fragment's poses with the learned potential PET-MAD (82 atoms): 105 s on 16 vCPUs (AMD EPYC).", "relaxations with a learned potential, and not DFT (82 atoms): 5 s on one shared H100.", "rev-vdW-DF2 relaxation of a slab, 3 runs (80 to 82 atoms): 58 to 349 s each on 16 vCPUs (AMD EPYC, Intel Xeon).", "rev-vdW-DF2 single point on a slab, with a search for lower electronic states, 3 runs (80 to 82 atoms): 29 to 729 s each on 16 vCPUs (AMD EPYC, Intel Xeon).", "r²SCAN+rVV10 single point on a slab, with a search for lower electronic states, 2 runs (80 to 82 atoms): 193 to 373 s each on 16 vCPUs (AMD EPYC, Intel Xeon).", "optB88-vdW single point on a slab, with a search for lower electronic states, 2 runs (80 to 82 atoms): 49 to 112 s each on 16 vCPUs (AMD EPYC, Intel Xeon).", "RPBE single point on a slab, with a search for lower electronic states, 2 runs (80 to 82 atoms): 56 to 102 s each on 16 vCPUs (AMD EPYC, Intel Xeon).", "rev-vdW-DF2 force constants of an adsorbate by finite differences in the DFT code (82 atoms): 195 s on 16 vCPUs (AMD EPYC)."]}